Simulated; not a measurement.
{"film": "amorphous La₂Si₂O₇", "guest": "Ca", "method": "Plane-wave PAW DFT in our DFT code, at Γ, in fixed periodic cells with one added atom of the guest. Many starts were proposed by a learned potential, and r²SCAN found every structure here, with a cutoff of 330 eV, coarse grids and a held total spin. Energies are single points at those structures, with a free spin and the program's search for lower electronic states, in r²SCAN, r²SCAN+rVV10 and PBEsol at 570 eV, and in HSE06 and DD-PBE0 at 510 eV. (The cutoffs are smooth, and the program's warnings quote their upper ends, 10% higher.) Another method may prefer another site, spin or path than r²SCAN's. DD-PBE0 is PBE0 with 1/ε∞ of exact exchange, here 0.31. A full shell with a wide gap was tested for a magnetic state only in r²SCAN. There is no spin–orbit coupling, and no thermal or zero-point term. A cell's highest filled and lowest empty Kohn–Sham levels are given where they lie at the guest, shifted for its images, which can put them outside the gap.", "cells": "The film is modelled by 6 periodic cells, with no surface, which were chosen from 8 for a low energy, a wide gap and few dangling bonds. First the learned potential PET-MAD-S 1.6 quenched them from the melt at a median rate of about 70 K/ps, with springs to keep hot anions from pairing. r²SCAN, in an earlier build of our DFT code, then aged each by keeping whichever of over 100 local disturbances lowered it, and r²SCAN+rVV10 relaxed it to zero stress. This record uses 2 of them.", "check_against_measurements": "We found no measured energy of solution or charge level to check these against. Ten ions' bonds in silica, two silicate glasses and As₂Se₃ were a mean of 3.7% from those in X-ray absorption, and mostly too long, which missed our mark of 3%. The measured ions have compensating charges nearby, which these lack, and six are in a glass of another composition.", "known_errors": "Cells scatter by a median 0.14 eV, and in 10 trials another seed's first search moved the stablest energy by a mean of 0.15 eV (each about 6% of a typical one), and at worst by 0.65 eV. In cells four times as large, 9 energies at charge +1 moved by a mean of 0.02 eV (about 1%), 16 at +2 by 0.10 eV (2%), and 10 at higher charges by 0.25 eV (5%), and at worst by 0.53 eV. About a tenth of charged sites have a potential that is centred away from the guest, and can be further off. VASP's r²SCAN, at the same structures, differed from 21 energies of solution by a mean of 0.04 eV (1.5%). A search twice as hard found a site over 0.1 eV lower for 16 of 81 charges, and ended that much higher for 3. Real films have rarer and deeper sites, and other defects, than a few small cells do, and their density may differ.", "film_alone": {"atoms_in_a_cell": {"La": 20, "O": 70, "Si": 20}, "density_g_per_cm3": 4.71, "r²SCAN_permittivity_at_Γ_as_a_median_of_three_cells": {"static": 13.55, "optical": 3.24}, "gap_at_Γ_eV": {"r²SCAN": 4.78, "r²SCAN+rVV10": 4.72, "PBEsol": 4.19, "HSE06": 6.01, "DD-PBE0": 7.32}}, "definitions": "An energy of solution is that of moving one atom from its own crystal (fcc Ca, relaxed in each semilocal method on a dense mesh), or from the vacuum, to the lowest site found in a cell. Any electrons go to or from the middle of that method's gap. A real contact sets another Fermi level, and each eV higher adds the charge × 1 eV, so a negative energy needn't mean that the metal dissolves. A charge is the whole cell's, and needn't be the guest's oxidation state. Its images are corrected by Kumagai and Oba's scheme. Charges from 0 to +2 were tried. A learned potential relaxed over 100 starts in a cell, in its voids and its bonds, and at each charge r²SCAN relaxed the lowest few and some others. In cell 1 r²SCAN also started from low sites found there for In, Pt and Ag. In cell 2 r²SCAN also started from low sites found there for Mn, Au, In and Cd. The guest replaces no atom, so a slow reaction with the film could end lower. A charge has values only if r²SCAN leaves no loose electron, hole or spin in the film in at least half of the cells, though the film's own bonds may take up or give a pair of electrons. A level under 0 or over the gap lies in a band. Two of the film's atoms count as bonded up to 0.33 Å over their covalent radii's sum, unless both are Si, Ge, B or P and they share two or more N, O or C neighbours. A bond is listed as broken or made only if their distance also changes by over 0.5 Å, and a metal's contacts with metals, Si or Ge aren't listed.", "stablest_charge_at_mid-gap": {"r²SCAN": "+2", "r²SCAN+rVV10": "+2", "PBEsol": "+2", "HSE06": "+2", "DD-PBE0": "+2"}, "its_mean_energy_of_solution_eV": {"from_its_crystal": {"r²SCAN": -4.42, "r²SCAN+rVV10": -4.72, "PBEsol": -4.2}, "from_the_free_atom": {"r²SCAN": -6.52, "r²SCAN+rVV10": -6.95, "PBEsol": -6.31, "HSE06": -6.04, "DD-PBE0": -6.29}}, "mean_charge_levels_over_the_valence_edge_eV": {"r²SCAN": {"+2/0": 4.08}, "r²SCAN+rVV10": {"+2/0": 4.08}, "PBEsol": {"+2/0": 3.59}, "HSE06": {"+2/0": 4.75}, "DD-PBE0": {"+2/0": 5.53}}, "methods_agree_on": {"the_stablest_charge": true, "the_sign_from_its_crystal": true, "the_sign_from_the_free_atom": true}, "by_charge": {"0": {"mean_from_its_crystal_eV": {"r²SCAN": -1.04, "r²SCAN+rVV10": -1.28, "PBEsol": -1.22}, "mean_from_the_free_atom_eV": {"r²SCAN": -3.15, "r²SCAN+rVV10": -3.52, "PBEsol": -3.33, "HSE06": -2.55, "DD-PBE0": -2.55}, "r²SCAN_lowest_sites": {"cell 1": {"from_its_crystal_eV": -1.33, "film's_bonds_changed": {"broken": {"La–O": 15, "Si–O": 1}, "made": {"La–O": 14}}, "neighbours_Å": "O 2.26, O 2.29, O 2.32, O 2.35, O 2.39, O 2.55", "guest's_Bader_charge_e": 1.63, "cell's_moment_μB": 0, "atoms_within_3.6_Å_of_the_guest_xyz": "O 1.05 -1.94 0.51; O -0.33 2.27 0.02; O 0.82 -0.49 -2.11; O 1.94 0.54 1.20; O -1.57 0.12 1.80; O -2.49 -0.10 -0.53; Si -2.90 -0.33 1.05; Si 1.41 0.86 -2.90; Si 0.25 -3.35 0.40; O -0.86 -3.21 -0.79; La -0.84 2.16 2.69"}, "cell 2": {"from_its_crystal_eV": -0.75, "film's_bonds_changed": {"broken": {"La–O": 7, "Si–O": 1}, "made": {"La–O": 9, "Si–O": 1}}, "neighbours_Å": "O 2.24, O 2.36, O 2.37, O 2.44, O 2.47", "guest's_Bader_charge_e": 1.63, "cell's_moment_μB": 0, "atoms_within_3.6_Å_of_the_guest_xyz": "O -0.15 1.63 1.53; O 2.00 1.24 0.08; O 0.22 0.61 -2.28; O -2.29 -0.63 0.54; O 0.91 -1.38 1.84; Si 1.42 2.06 1.39; O 0.85 -3.08 -0.60; La -1.18 -3.02 0.85; O -1.02 2.84 -1.51; Si -0.45 1.99 -2.76; O 2.43 -1.48 -2.09; Si -3.33 0.39 1.30"}}}, "+2": {"mean_from_its_crystal_eV": {"r²SCAN": -4.42, "r²SCAN+rVV10": -4.72, "PBEsol": -4.2}, "mean_from_the_free_atom_eV": {"r²SCAN": -6.52, "r²SCAN+rVV10": -6.95, "PBEsol": -6.31, "HSE06": -6.04, "DD-PBE0": -6.29}, "r²SCAN_lowest_sites": {"cell 1": {"charge_correction_in_that_eV": 0.36, "film's_bonds_changed": {"broken": {"La–O": 28}, "made": {"La–O": 27}}, "neighbours_Å": "O 2.25, O 2.30, O 2.34, O 2.35, O 2.37, O 2.50, O 2.71", "guest's_Bader_charge_e": 1.61, "cell's_moment_μB": 0, "atoms_within_3.6_Å_of_the_guest_xyz": "O 0.16 -0.33 -2.22; O 1.73 0.00 1.51; O 0.24 -2.32 0.24; O -1.32 -0.03 1.95; O -1.80 1.41 -0.63; O -2.01 -1.39 -0.55; O 1.96 1.74 -0.68; Si -1.38 -2.73 0.05; La 1.40 2.45 1.82; Si 1.56 -0.20 -2.97; La -2.00 0.11 -2.81; Si -2.09 2.81 0.12; La -3.40 0.08 0.91; O 2.79 -0.79 -2.09; La 3.59 0.11 0.15; O -0.74 3.45 0.73"}, "cell 2": {"from_its_crystal_eV": -3.74, "charge_correction_in_that_eV": 0.48, "film's_bonds_changed": {"broken": {"La–O": 8, "Si–O": 1}, "made": {"La–O": 8, "Si–O": 1}}, "neighbours_Å": "O 2.40, O 2.43, O 2.44, O 2.47, O 2.58, O 2.78, O 2.94, O 2.96", "guest's_Bader_charge_e": 1.67, "cell's_moment_μB": 0, "atoms_within_3.6_Å_of_the_guest_xyz": "O 0.10 -0.65 -2.31; O 1.28 1.33 1.59; O 2.04 -1.31 0.25; O -2.24 0.57 -0.88; O -0.57 -0.91 2.35; O -1.25 2.06 1.39; O 2.61 0.87 -1.06; O -0.50 2.21 -1.90; O -2.65 -1.64 0.30; Si 0.30 2.64 1.73; Si 3.11 -0.64 -0.73; Si -2.07 2.05 -1.65; Si -3.33 -0.68 -0.80; La 2.19 -0.62 2.75"}}}}, "charges_with_no_value": {"+1": "In r²SCAN an electron lies in the film, away from the guest, in most or all of the cells."}, "run_times": ["the guest's starting places, by geometry alone, 2 runs: 21 to 34 s each on 4 vCPUs (Intel Xeon).", "relaxations with a learned potential, and not DFT, 12 runs (111 atoms): 8 to 44 s each on one shared H100.", "relaxations at each charge, in r²SCAN at the searches' cutoff, in our DFT code, 2 runs (111 atoms): 1,484 to 3,667 s each on 8 vCPUs (AMD EPYC, Intel Xeon).", "relaxations at each charge, in r²SCAN at the searches' cutoff, in our DFT code, 6 runs (111 atoms): 83 to 689 s each on 4 vCPUs (AMD EPYC, AMD EPYC 9755, Intel Xeon).", "single points in r²SCAN, then r²SCAN+rVV10, then PBEsol, with the search for lower states, in our DFT code, 6 runs (110 to 111 atoms): 94 to 147 s each on 8 vCPUs (AMD EPYC, AMD EPYC 9755, Intel Xeon).", "single points in HSE06, then DD-PBE0, with the search for lower states, in our DFT code, 2 runs (110 atoms): 14 to 22 s each on one H200.", "relaxations of the film with the guest taken out, in r²SCAN at the searches' cutoff, in our DFT code, 3 runs (110 atoms): 247 to 1,081 s each on 4 vCPUs (AMD EPYC 9755, Intel Xeon).", "single points in r²SCAN, with the search for lower states, in our DFT code, 3 runs (110 atoms): 84 to 170 s each on 8 vCPUs (AMD EPYC 9755).", "single points in HSE06, then DD-PBE0, with the search for lower states, in our DFT code, 4 runs (111 atoms): 16 to 32 s each on one H100.", "the free atom in r²SCAN, in our DFT code (1 atoms): 54 s on 8 vCPUs (AMD EPYC).", "the free atom in r²SCAN+rVV10, in our DFT code (1 atoms): 56 s on 8 vCPUs (AMD EPYC).", "the free atom in PBEsol, in our DFT code (1 atoms): 7 s on 8 vCPUs (AMD EPYC).", "the free atom in HSE06, in our DFT code (1 atoms): 33 s on 8 vCPUs (AMD EPYC).", "the free atom in DD-PBE0, in our DFT code (1 atoms): 101 s on 8 vCPUs (Intel Xeon).", "the guest's own crystal, relaxed in r²SCAN, in our DFT code (1 atoms): 35 s on 8 vCPUs (AMD EPYC).", "the guest's own crystal, relaxed in r²SCAN+rVV10, in our DFT code (1 atoms): 47 s on 8 vCPUs (AMD EPYC).", "the guest's own crystal, relaxed in PBEsol, in our DFT code (1 atoms): 14 s on 8 vCPUs (AMD EPYC)."]}